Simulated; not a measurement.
{"formula": "Ta4Mo3Ir", "space_group": "Pmmm", "property": "relaxed structure and formation energy", "method": {"name": "r²SCAN", "program": "our DFT code", "known_error": "On alloys and other crystals with few anions or none in our tests, it missed measured formation enthalpies by 0.05 eV per atom and volumes by 1.5% on average. Its competing phases and elements may have used any of our builds. Put on one zero, their energies agreed within 0.13 meV per atom in nine of ten, but about one magnetic run in fifty ended in another state."}, "notes": ["A learned potential took the relaxation's first steps, and DFT finished it. No distortion of lower symmetry was looked for, except any that an order of spins or orbitals brings, so the crystal may be unstable against one.", "The values with spin–orbit coupling rest on a further run, with no atom moved. All the others leave it out. In our tests on six compounds, our DFT code and VASP differed by 0.01 eV per atom on average in the coupling's effect on the formation energy.", "The hull is built from a list of measured and predicted phases of these elements, in the same method. Most of those were relaxed by a learned potential and then loosely by DFT, which in a few left the potential's cell as it was.", "In our tests the cohesive energies of 22 transition metals missed by 0.4 eV per atom on average, and a compound carries its elements' errors in proportion.", "The states at the Fermi level are averaged over about 0.1 eV.", "A label such as Ta1 counts that element's sites, in the structure's order.", "The formation energy is relative to bcc Ta, bcc Mo and fcc Ir.", "Our list of phases has no other structure of this formula, so none was compared."], "values": {"formation_energy_eV_per_atom": -0.361, "energy_above_hull_meV_per_atom": 16, "cohesive_energy_eV_per_atom": 7.34, "band_gap_eV": 0.0, "states_at_fermi_level_per_eV_per_atom": 0.58, "unenhanced_sommerfeld_coefficient_mJ_per_K2_per_mol_of_atoms": 1.37, "density_g_per_cm3": 15.17, "volume_Å3_per_atom": 16.47, "magnetic_order": "none", "formation_energy_with_spin_orbit_eV_per_atom": -0.373, "band_gap_with_spin_orbit_eV": 0.0, "states_at_fermi_level_with_spin_orbit_per_eV_per_atom": 0.57, "dimensions_of_bonding": 3, "is_polar": false, "nearest_neighbours_Å": {"Ta–Mo": 2.73, "Ta–Ir": 2.78}, "neighbours": {"Ta1": "8 Mo (4 at 2.78 and 4 at 2.82 Å) and 6 Ta (4 at 3.19 and 2 at 3.23 Å)", "Ta2": "4 Mo at 2.73 Å, 4 Ir at 2.78 Å and 6 Ta (4 at 3.21 and 2 at 3.23 Å)", "Ta3": "6 Mo (2 at 2.76 and 4 at 2.78 Å), 2 Ir at 2.79 Å and 6 Ta (2 at 3.19, 2 at 3.21 and 2 at 3.23 Å)", "Mo1": "8 Ta (4 at 2.76 and 4 at 2.78 Å) and 6 Mo at 3.23 Å", "Mo2": "8 Ta (2 at 2.73, 4 at 2.78 and 2 at 2.82 Å), 2 Ir at 3.16 Å and 4 Mo at 3.23 Å", "Ir": "8 Ta (4 at 2.78 and 4 at 2.79 Å), 4 Mo at 3.16 Å and 2 Ir at 3.23 Å"}, "lowest_mixture_of_other_formulas": [{"formula": "Ta6Mo5Ir", "space_group": "Immm", "share_of_atoms": 0.5, "formation_energy_eV_per_atom": -0.337, "structure_is_from": "Alexandria"}, {"formula": "Ta3Mo2Ir", "space_group": "Cmmm", "share_of_atoms": 0.5, "formation_energy_eV_per_atom": -0.417, "structure_is_by_analogy": true}], "energy_above_that_mixture_meV_per_atom": 16}, "structure": {"cell": {"a": 3.225, "b": 4.525, "c": 9.03}, "sites": [["Ta", "1a", 0, 0, 0], ["Ta", "1c", 0, 0, 0.5], ["Ta", "2r", 0, 0.5, 0.2483], ["Mo", "1f", 0.5, 0.5, 0], ["Mo", "2s", 0.5, 0, 0.2556], ["Ir", "1h", 0.5, 0.5, 0.5]], "relaxed_in": "r²SCAN", "before_relaxation": {"source": "a calculated one from the Alexandria database", "space_group": "Pmmm", "cell": {"a": 3.237, "b": 4.554, "c": 9.078}, "sites": [["Ta", "1a", 0, 0, 0], ["Ta", "1c", 0, 0, 0.5], ["Ta", "2r", 0, 0.5, 0.2485], ["Mo", "1f", 0.5, 0.5, 0], ["Mo", "2s", 0.5, 0, 0.2553], ["Ir", "1h", 0.5, 0.5, 0.5]]}}, "notes_on_the_results": {"notes": ["The relaxed crystal is itself among the listed phases, one from Alexandria.", "No lower state came from starting with parallel or opposed spins."]}, "run_times": {"relaxation_and_ground_state": ["The learned potential PET-MAD, first guess at the structure, which DFT may not use (8 atoms): 15 s on 4 vCPUs (AMD EPYC).", "Our DFT code, r²SCAN single point, 13 runs: from 5 s (8 atoms, 240 k-points, light settings) to 72 s (16 atoms, 135 k-points, spin-polarised, light settings) on 4 vCPUs, summing to 6.2 min.", "Our DFT code, r²SCAN single point (8 atoms, 240 k-points, spin-polarised, light settings): 7 s on 16 vCPUs (AMD EPYC).", "Our DFT code, r²SCAN relaxation, 2 runs (8 atoms): 18 s (640 k-points, 5 steps) and 31 s (288 k-points, 6 steps) on 4 vCPUs.", "Our DFT code, r²SCAN single point with band energies (8 atoms, 324 k-points, bands at 296 k-points): 27 s on 4 vCPUs (Intel Xeon Platinum 8488C).", "Our DFT code, r²SCAN single point with density of states (8 atoms, 180 k-points, 1,440-point k-mesh for the density of states): 19 s on 4 vCPUs (Intel Xeon 6975P-C).", "Our DFT code, r²SCAN+SOC single point with density of states (8 atoms, 180 k-points, 1,440-point k-mesh for the density of states): 4 s on one H100 GPU.", "Together these used 34 vCPU-minutes and 4 s of an H100."]}}